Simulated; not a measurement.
{"formula": "Be", "space_group": "Im-3m", "property": "optical response and colour of a metal", "method": {"name": "r²SCAN", "program": "dft", "known_error": "In our tests on 21 metals, its reflectance near 633 nm missed the measured one by 4 percentage points in the median, but by 19 to 28 in copper, TiN and AuAl₂, and in an earlier test by 38 in VN."}, "notes": ["The spectrum is that of independent particles, without local fields or spin–orbit coupling. The free electrons' damping isn't calculated, but taken as 0.1 eV. The transitions between bands are smeared by 0.1 eV, and their lifetimes, which would smooth peaks and dips, are left out.", "A reflectance is a flat surface's at normal incidence, and the colour is that of its mirror reflection in daylight. They and ε are means over polarisations. The film is free-standing and has that mean ε, and the sunlight is AM1.5G. The sphere is far smaller than the wavelength, and a value for a range is a mean over photon energy. The dip is the lowest clear local minimum from 390 to 750 nm, and its place is only rough.", "The lowest plasmon is taken as the first energy at which ε₁ rises through zero with an ε₂ under 2, or under 5 if that zero is sharp. The strongest peak of energy loss can lie far higher. Over 8 eV ε₁ often grazes zero, so the plasmon can be many eV wide, and another zero could have counted. Its energy hasn't been tested against measurement.", "The remaining notes are on the crystal's structure and ground state.", "A real form can lie above another if it is made at high pressure or temperature. DFT can also misrank two forms, as r²SCAN puts rutile above anatase, and hcp Co above bcc."], "structure": {"cell": {"a": 2.5}, "sites": [["Be", "2a", 0, 0, 0]], "relaxed_in": "r²SCAN", "starting_structure": "a calculated one from the Materials Project"}, "values": {"unscreened_plasma_energy_of_free_electrons_eV": 7.54, "lowest_plasmon_eV": 19.01, "interband_onset_eV": null, "reflectance_percent": {"450 nm": 43, "550 nm": 39, "633 nm": 42, "650 nm": 44}, "permittivity_at_633_nm": {"ε1": 0.22, "ε2": 10}, "dip_in_reflectance": {"wavelength_nm": 550, "reflectance_percent": 39}, "interband_ε2": {"0.5 eV": 8.7, "0.75 eV": 9.2, "1 eV": 8.9, "1.25 eV": 8.8, "1.5 eV": 8.9, "2 eV": 9.7, "3 eV": 15, "5 eV": 15}, "colour_CIELAB": {"L*": 69, "a*": 3, "b*": -3, "C*": 5}, "sunlight_absorbed_by_an_opaque_piece_percent": 39, "daylight_through_a_10_nm_film_percent": 38, "absorption_of_a_small_sphere_in_water_um2_per_um3": {"400 to 700 nm": 15, "700 to 1350 nm": 7.8}, "mean_interband_ε2_from_800_to_2500_nm": 8.9}, "ground_state": {"method": "r²SCAN", "program": "dft", "energy_above_hull_meV_per_atom": 99, "magnetic_order": "none"}, "notes_on_the_results": {"notes": ["The mean ε₁ first rises through zero at 1.94 eV, but with an ε₂ of 10 that is too damped to count as a plasmon. The lowest zero that is sharp, or has little loss, is the plasmon at 19.01 eV.", "Up to 8 eV, the mean ε₂ of the transitions between bands has a local peak of 17 at 3.4 eV. It is already over 1 at 0.3 eV, the lowest energy that is looked at, so no onset is given. A clear window, in which it stays under 1 just above the plasmon, is looked for only where the plasmon lies under 5 eV.", "Between 0.5 and 5 eV, a small sphere of it in water absorbs with its most prominent peak at 1.82 eV, where its cross-section for each volume is 19 μm² per μm³ and ε is −2.0 + 10i. By 5 eV that cross-section has risen further, to 35. The sphere's plasmon needs ε₁ near −3.5 and a small ε₂.", "The remaining notes are on the crystal's structure and ground state.", "Another structure of this formula, a measured one (COD 9017314) in space group P6_3/mmc, lies 99 meV per atom below the crystal."]}, "run_times": {"this_property": ["r²SCAN single point with independent-particle optics (1 atom, 20×20×20 k-mesh, 6 bands, k·p interpolation between the k-points): 10 s on 4 vCPUs (AMD EPYC)."]}}